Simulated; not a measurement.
{"material": "amorphous Zn₅₈Ga₃₃In₉ oxide", "family": "amorphous oxide semiconductors", "design": {"base": "Zn", "second": "In", "second_percent": 9, "third": "Ga", "third_percent": 33, "fourth": null, "fourth_percent": 0}, "nominal_atomic_percent": {"Ga": 14.93, "In": 4.07, "O": 54.75, "Zn": 26.24}, "method": "One cell of this glass, which learned potentials quenched from the melt and DFT then relaxed. One cell's values scatter about the glass's. Springs kept the hot anions from pairing. So fast a quench leaves more disorder than a real glass has, and the composition may really crystallise or unmix. VASP then calculated the cells in r²SCAN+rVV10 at one k-point, without spin. A cell counts as relaxed if no force is over 0.15 eV/Å. A learned potential proposes how the ions follow a strain or a field, and directions in which it slides are pinned. That can leave one cell's modulus a fifth too high. The moduli are Voigt's averages, an upper bound. Neighbours are counted within 1.32 times the cation's usual distance to its three nearest anions, and their means are over the cations. The mean bond length averages each kind of bond's median. The formation energy is from the elements' crystals and molecules, whose runs had their own cutoff and k-meshes, with no correction. The electrons' responses are plain r²SCAN's. The spectrum is of independent electrons on a finer mesh, with the empty bands raised by HSE06's shift. Tauc's line is fitted where α is 30,000 to 200,000 per cm, and no gap is given where it ends well below the cells' lowest transitions. The index is at 633 nm, from ε∞ in a finite field, with that spectrum's dispersion.", "check_against_measurements": {"summary": "Against measurements on dense films and bulk glasses of oxides and oxynitrides, this method's mean error, and its root-mean-square error in a change, were: density 1% low and 5% (45 cases); Young's modulus 18% low and 21% (29 cases); index 1% high and 3% (34 cases); dielectric constant κ 3% low and 37% (76 cases); Tauc gap 13% low and 23% (31 cases, and 1 with no value). Over amorphous materials of all sorts, they were 1% high and 2% for 50 bond lengths, and 1% high and 13% for 53 coordination numbers. No formation energy or thermal conductivity was compared.", "properties": {"density": {"bar": "met", "least_change_taken_as_resolved": "12%"}, "Young's modulus": {"bar": "missed, with an error in a change of 21% (23% among films), against a bar of 11% and 64% for predicting no change", "least_change_taken_as_resolved": "26%"}, "refractive index": {"bar": "missed, with an error in a change of 4.1% among films, against a bar of 3.5% and 19% for predicting no change", "least_change_taken_as_resolved": "7%"}, "dielectric constant κ": {"bar": "missed, with an error in a change of 37% (45% among films), against a bar of 15% and 90% for predicting no change", "least_change_taken_as_resolved": "57%"}, "mean bond length": {"bar": "missed, with an error in a change of 2.7% among films, against a bar of 2% and 22% for predicting no change", "least_change_taken_as_resolved": "4%"}, "mean coordination number": {"bar": "missed, with an error in a change of 13% (15% among films), against a bar of 10% and 69% for predicting no change", "least_change_taken_as_resolved": "17%"}}}, "atoms_in_the_cell": {"Ga": 16, "In": 4, "O": 56, "Zn": 26}, "density_g_per_cm3": 5.567, "youngs_modulus_gpa": 87.415, "mean_coordination": 4.391, "mean_bond_length_angstrom": 1.964, "formation_energy_ev_per_atom": -1.744, "bulk_modulus_gpa": 95.313, "shear_modulus_gpa": 32.445, "failures": [], "structure_from_the_learned_potential": {"cubic_cell_side_angstrom": 10.814, "positions_angstrom": {"Ga": [[0.755, 10.4, 3.993], [1.143, 8.632, 9.975], [1.197, 7.329, 4.828], [9.609, 0.215, 9.233], [9.566, 4.265, 1.178], [6.155, 9.578, 6.024], [0.638, 4.411, 6.445], [10.306, 6.679, 8.034], [8.982, 7.174, 5.066], [2.989, 1.256, 3.252], [6.646, 1.919, 6.633], [3.245, 2.011, 6.404], [5.191, 9.788, 2.805], [5.459, 7.007, 7.698], [2.733, 3.253, 8.858], [4.633, 1.744, 0.646]], "In": [[8.187, 6.723, 10.812], [8.458, 3.78, 4.31], [6.271, 4.566, 2.062], [1.664, 5.728, 10.469]], "O": [[6.441, 3.236, 3.734], [1.062, 1.349, 3.43], [0.115, 0.713, 0.526], [3.222, 5.127, 8.968], [2.473, 9.833, 10.015], [10.26, 5.82, 0.428], [8.212, 5.589, 5.435], [10.458, 7.013, 3.849], [8.363, 0.433, 10.629], [2.899, 1.71, 1.301], [1.412, 6.032, 6.117], [2.752, 4.842, 1.138], [8.684, 1.837, 3.286], [10.21, 4.813, 7.776], [1.398, 7.652, 0.785], [6.728, 8.145, 7.02], [8.079, 8.754, 4.754], [10.311, 0.25, 5.492], [9.989, 10.126, 2.959], [1.133, 7.1, 8.841], [0.129, 3.444, 2.052], [10.11, 7.695, 6.5], [8.122, 2.993, 6.334], [4.614, 8.392, 1.743], [4.453, 7.672, 9.146], [6.924, 10.24, 2.261], [1.526, 9.119, 5.21], [8.64, 10.202, 7.866], [2.585, 6.963, 3.616], [9.015, 8.102, 1.369], [2.229, 10.094, 2.633], [3.139, 1.515, 8.183], [6.228, 5.373, 8.129], [3.001, 3.308, 3.823], [6.682, 1.845, 8.473], [4.979, 2.728, 6.243], [3.02, 0.775, 5.11], [2.103, 3.432, 6.948], [4.767, 0.789, 2.735], [8.798, 3.584, 10.473], [10.304, 9.334, 9.792], [1.217, 3.613, 9.912], [4.987, 9.068, 4.544], [4.322, 2.994, 10.012], [8.344, 4.881, 2.413], [4.157, 6.937, 6.389], [5.081, 0.19, 10.47], [10.525, 3.463, 5.183], [8.676, 6.833, 8.807], [4.961, 5.473, 3.537], [4.645, 10.081, 7.159], [6.207, 5.766, 0.328], [10.249, 1.666, 8.313], [6.272, 2.566, 1.041], [6.938, 0.392, 5.562], [6.95, 8.433, 10.3]], "Zn": [[4.831, 3.784, 4.647], [4.47, 7.113, 4.489], [3.079, 5.171, 2.932], [1.042, 3.233, 3.834], [1.731, 3.162, 0.947], [1.909, 0.068, 0.754], [9.775, 9.949, 0.87], [8.628, 0.224, 4.446], [5.241, 7.607, 0.102], [2.768, 6.279, 7.514], [4.07, 9.595, 8.988], [5.182, 4.713, 9.626], [10.236, 3.339, 9.216], [3.311, 9.766, 5.755], [6.753, 1.52, 2.754], [8.278, 8.959, 2.885], [6.785, 10.203, 0.232], [4.924, 1.285, 8.789], [10.621, 7.114, 1.921], [7.86, 4.895, 7.236], [10.253, 1.451, 2.176], [2.707, 8.287, 2.117], [9.847, 1.892, 6.461], [7.833, 8.637, 8.559], [7.494, 2.185, 10.235], [9.826, 9.57, 6.543]]}}, "structure_relaxed_by_dft": {"cubic_cell_side_angstrom": 10.755, "positions_angstrom": {"Ga": [[0.764, 10.347, 3.98], [1.138, 8.573, 9.924], [1.162, 7.292, 4.832], [9.656, 0.272, 9.29], [9.495, 4.261, 1.167], [6.182, 9.517, 5.951], [0.634, 4.389, 6.413], [10.255, 6.657, 7.983], [8.895, 7.167, 5.06], [2.967, 1.261, 3.222], [6.615, 1.911, 6.598], [3.202, 1.96, 6.37], [5.152, 9.739, 2.77], [5.475, 6.958, 7.649], [2.701, 3.216, 8.802], [4.604, 1.714, 0.645]], "In": [[8.12, 6.657, 10.725], [8.409, 3.772, 4.295], [6.216, 4.536, 2.052], [1.668, 5.692, 10.412]], "O": [[6.407, 3.212, 3.732], [1.033, 1.342, 3.356], [0.097, 0.703, 0.42], [3.203, 5.091, 8.916], [2.463, 9.775, 9.94], [10.222, 5.79, 0.39], [8.13, 5.576, 5.41], [10.371, 6.972, 3.835], [8.322, 0.448, 10.628], [2.857, 1.691, 1.274], [1.414, 6.008, 6.12], [2.773, 4.816, 1.132], [8.653, 1.841, 3.248], [10.113, 4.791, 7.717], [1.401, 7.591, 0.786], [6.747, 8.106, 6.992], [7.977, 8.748, 4.736], [10.277, 0.263, 5.446], [9.939, 10.04, 2.919], [1.151, 7.061, 8.775], [0.116, 3.431, 2.027], [10.077, 7.687, 6.45], [8.094, 2.989, 6.315], [4.595, 8.316, 1.738], [4.401, 7.604, 9.071], [6.893, 10.199, 2.25], [1.523, 9.072, 5.218], [8.657, 10.235, 7.869], [2.547, 6.912, 3.615], [8.922, 7.996, 1.377], [2.225, 10.028, 2.61], [3.074, 1.445, 8.15], [6.209, 5.313, 8.088], [2.983, 3.273, 3.804], [6.652, 1.794, 8.433], [4.93, 2.706, 6.238], [2.968, 0.735, 5.064], [2.075, 3.386, 6.909], [4.742, 0.805, 2.689], [8.697, 3.61, 10.399], [10.216, 9.233, 9.769], [1.191, 3.615, 9.862], [4.962, 9.025, 4.508], [4.292, 2.947, 9.941], [8.281, 4.887, 2.405], [4.154, 6.942, 6.348], [5.038, 0.156, 10.408], [10.452, 3.464, 5.141], [8.614, 6.797, 8.734], [4.94, 5.446, 3.529], [4.671, 10.052, 7.114], [6.158, 5.72, 0.318], [10.277, 1.685, 8.281], [6.233, 2.565, 1.042], [6.914, 0.418, 5.495], [6.897, 8.377, 10.229]], "Zn": [[4.809, 3.775, 4.654], [4.452, 7.081, 4.452], [3.047, 5.135, 2.939], [1.015, 3.205, 3.808], [1.717, 3.152, 0.941], [1.895, 0.054, 0.731], [9.706, 9.833, 0.897], [8.594, 0.223, 4.401], [5.192, 7.543, 0.089], [2.775, 6.324, 7.511], [4.073, 9.536, 8.926], [5.135, 4.675, 9.572], [10.151, 3.36, 9.167], [3.329, 9.679, 5.726], [6.728, 1.507, 2.744], [8.192, 8.874, 2.865], [6.749, 10.142, 0.216], [4.881, 1.258, 8.716], [10.558, 7.054, 1.916], [7.879, 4.881, 7.239], [10.179, 1.437, 2.097], [2.692, 8.214, 2.122], [9.796, 1.878, 6.446], [7.835, 8.66, 8.528], [7.428, 2.177, 10.18], [9.853, 9.568, 6.58]]}}, "run_times": ["melt and quench on the learned potential PET-MAD-S 1.6 (with VASP's single points, to correct its pressure), 6 runs (95 to 104 atoms): 3,100 to 4,376 s each on 16 vCPUs (AMD EPYC).", "r²SCAN+rVV10 relaxation in VASP, 6 runs (95 to 104 atoms): 756 to 4,562 s each on 16 vCPUs (AMD EPYC, Intel Xeon).", "r²SCAN response to a field in VASP, 4 runs (95 to 104 atoms): 2,323 to 3,078 s each on 16 vCPUs (AMD EPYC).", "r²SCAN+rVV10 force constants in VASP, 4 runs (95 to 104 atoms): 1,159 to 2,041 s each on 16 vCPUs (AMD EPYC).", "r²SCAN+rVV10 elastic constants in VASP, with no result: 2,872 s on 16 vCPUs (AMD EPYC).", "HSE06 levels in VASP, 4 runs (95 to 104 atoms): 258 to 499 s each on 16 vCPUs (AMD EPYC).", "r²SCAN optical spectrum in VASP, 4 runs (95 to 104 atoms): 1,616 to 2,114 s each on 16 vCPUs (AMD EPYC, Intel Xeon).", "r²SCAN+rVV10 elastic constants in VASP, 5 runs (97 to 104 atoms): 2,219 to 3,439 s each on 16 vCPUs (AMD EPYC, Intel Xeon)."]}